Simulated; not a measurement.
{"formula": "BaPbO3", "space_group": "Imma", "property": "refractive index and optical absorption", "method": {"name": "r²SCAN by independent particles, moved to HSE06's gap, without excitons, local fields, phonons or spin–orbit coupling", "program": "dft", "known_error": "In our tests on 54 crystals with direct gaps over 1.2 eV, it missed the refractive index measured below the gap by 3% on average, while Abbe numbers were about a quarter too high, and absorption near the edge was often only half the measured."}, "notes": ["If p, d or f levels of Pb form a band edge, spin–orbit coupling mixes them, which can brighten a weak or forbidden transition, though not one that parity forbids."], "caution": "Some of these results are doubtful; see the notes after them.", "structure": {"cell": {"a": 6.047, "b": 8.537, "c": 6.118}, "sites": [["Ba", "4e", 0, 0.25, 0.4953], ["Pb", "4a", 0, 0, 0], ["O", "4e", 0, 0.25, 0.9352], ["O", "8g", 0.25, 0.036, 0.25]], "relaxed_in": "r²SCAN", "starting_structure": "a measured one from the Crystallography Open Database"}, "values": {"refractive_index_at_long_wavelengths": 2.6, "electronic_permittivity": 6.73, "refractive_index_at_589_nm": 2.34, "refractive_index_at_589_nm_by_polarisation": {"along a": 2.31, "along b": 2.35, "along c": 2.37}, "birefringence_at_long_wavelengths": 0.05, "birefringence_at_589_nm": 0.063, "abbe_number": null, "onset_of_direct_absorption_at_1_per_μm_eV": 1.05, "onset_above_band_gap_eV": 0.55, "onset_of_direct_absorption_at_10_per_μm_eV": 1.5, "direct_absorption_at_589_nm_per_μm": 13, "efficiency_of_an_ideal_solar_cell_0.5_μm_thick_by_direct_absorption_percent": 10.1}, "ground_state": {"method": "r²SCAN", "program": "dft", "energy_above_hull_meV_per_atom": 0, "magnetic_order": "none"}, "notes_on_the_results": {"notes": ["Every transition is moved up by 0.21 eV, which makes the least direct gap 0.50 eV, as in HSE06. That is also its band gap.", "The transition across r²SCAN's least direct gap, at Γ, is forbidden or nearly so: its Kane energy 2|p|²/m is under 0.01 eV. The first transition at that point whose mean Kane energy is 1 eV or more lies 0.59 eV higher.", "Direct absorption that is under 1 per μm, but can still matter in a thick piece, begins at the least direct gap of 0.50 eV.", "The polarisations' onsets lie close together: their spread, from where one reaches 1 per μm to where all do, is 0.07 eV.", "Up to 7 eV, the mean ε₂, smoothed, has peaks of 3.5 at 1.5 eV and 4.4 at 5.0 eV.", "Light of 589 nm lies above the direct gap, so the index there is the real part of a complex one, which we haven't tested and which can change fast with the wavelength. The mean index doesn't rise from 656 nm to 486, where it is 2.43 and 2.30, so it has no Abbe number.", "Sunlight (AM1.5G) offers 66.7 mA/cm² above the band gap of 0.50 eV, of which a film 500 nm thick on a mirror, with no reflection at its front, absorbs 47.3. With only the radiative loss of a perfect absorber with that gap, a film's efficiency would be 10.1%.", "Where absorption is strong near so narrow a direct gap, a small error in that gap changes the index greatly, even at long wavelengths. So the index, the permittivity and any birefringence may be far off.", "The onsets share the error of HSE06's gap. In our tests on 27 semiconductors to which it gave under 1 eV, HSE06 missed the measured gap by 0.2 eV on average.", "The remaining notes are on the crystal's structure and ground state.", "In r²SCAN, a gap as narrow as this crystal's is often half the real one, or less."]}, "run_times": {"this_property": ["HSE06 single point with band energies, 2 runs (10 atoms, 5×5×5 k-mesh): 18 s (bands at 5 k-points) and 38 s (bands at 4 k-points) on 16 vCPUs.", "r²SCAN single point with independent-particle optics, 2 runs (10 atoms, 192 k-points): 12 s (1 k-point for the optics, 23 empty bands) and 2.3 min (44 empty bands) on 4 vCPUs (AMD EPYC).", "Together these used 25 vCPU-minutes."]}}